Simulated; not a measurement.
{"formula": "Rh2Pt8Ag", "space_group": "C2/m", "property": "electric field gradients and quadrupole couplings", "method": {"name": "r²SCAN", "program": "dft", "known_error": "These runs use the DFT code's usual PAW data, as the ground state did."}, "notes": ["The gradients are for atoms at rest. Vzz is the tensor's principal value of largest size. A site's number counts its element's sites in the structure's order.", "Spin–orbit coupling is left out, which can move the gradients at and beside Pt. In our tests it moved some heavy elements' by next to nothing, and Bi's in Bi₂Se₃ by over half.", "The gradients are those of the magnetic state, whose order, uneven filling of the orbitals or slight distortion can give a site a gradient or an asymmetry that the structure's symmetry forbids. Where it makes a site's atoms differ, the largest is given.", "The remaining notes are on the crystal's structure and ground state.", "The magnetic orders were compared without spin–orbit coupling, which is strong on Rh, and can change which is lowest.", "r²SCAN can give a metal moments that are too large, or that the real one lacks, and can choose the wrong order."], "caution": "Some of these results are doubtful; see the notes after them.", "values": {"sites": {"Rh": {"Vzz_1e21_V_per_m2": -1.39, "asymmetry": 0.68}, "Pt1": {"Vzz_1e21_V_per_m2": -2.13, "asymmetry": 0.61, "Vzz_axis": "along its bonds to Ag and Pt"}, "Pt2": {"Vzz_1e21_V_per_m2": -1.78, "asymmetry": 0.19, "Vzz_axis": "along a"}, "Pt3": {"Vzz_1e21_V_per_m2": -1.35, "asymmetry": 0.79, "Vzz_axis": "towards a neighbouring Pt"}, "Pt4": {"Vzz_1e21_V_per_m2": -0.78, "asymmetry": 0.84, "Vzz_axis": "along b"}, "Ag": {"Vzz_1e21_V_per_m2": -0.38, "asymmetry": 0.78}}}, "structure": {"cell": {"a": 14.231, "b": 3.909, "c": 6.228, "beta": 105.14}, "sites": [["Rh", "4i", 0.2731, 0, 0.3659], ["Pt", "4i", 0.0939, 0, 0.4572], ["Pt", "4i", 0.1838, 0, 0.9149], ["Pt", "4i", 0.3609, 0, 0.8091], ["Pt", "4i", 0.4517, 0, 0.276], ["Ag", "2a", 0, 0, 0]], "relaxed_in": "r²SCAN", "starting_structure": "a calculated one from the Alexandria database"}, "ground_state": {"method": "r²SCAN", "program": "dft", "energy_above_hull_meV_per_atom": 33, "magnetic_order": "ferromagnetic"}, "notes_on_the_results": {"notes": ["At Pt2, a coarser mesh of k-points changes the gradient by 5%.", "At Pt3, a coarser mesh of k-points changes the gradient by 6%.", "At Pt4, a coarser mesh of k-points changes the gradient by 12%.", "By Löwdin's projections in the DFT code, Pt1's d orbitals hold 8.93 electrons, and dxy + dx²−y² − (dxz + dyz)/2 − dz² is −0.07, with z along the axis of Vzz; Pt2's d orbitals hold 8.94 electrons, and dxy + dx²−y² − (dxz + dyz)/2 − dz² is −0.05, with z along the axis of Vzz; Pt3's d orbitals hold 8.95 electrons, and dxy + dx²−y² − (dxz + dyz)/2 − dz² is −0.01, with z along the axis of Vzz. These counts move charge from anions to cations, so they compare only between sites with like neighbours, and to about 0.03 electron. A positive imbalance makes Vzz more positive, but uneven p orbitals, which aren't counted, often outweigh it.", "The gradient at Pt1, Pt2, Pt3 and Pt4 is what is left of large parts that cancel.", "At Rh and Ag, a coarser mesh of k-points may change the gradient by up to a quarter, or by 0.04 × 10²¹ V/m² where it is small.", "We haven't compared a gradient at Pt1, Pt2, Pt3 and Pt4 with measurement, so the known error doesn't cover it.", "Where the asymmetry is near 1, Vzz's sign and axis say little."]}, "run_times": {"this_property": ["r²SCAN single point with electric field gradients (11 atoms, 1,250 k-points, spin-polarised): 92 s on 16 vCPUs (Intel Xeon).", "r²SCAN single point with electric field gradients on a coarser k-mesh as a check (11 atoms, 600 k-points, spin-polarised): 93 s on 16 vCPUs (Intel Xeon).", "r²SCAN single point (11 atoms, 588 k-points, spin-polarised): 2.0 min on 16 vCPUs (Intel Xeon).", "Together these used 82 vCPU-minutes."]}}